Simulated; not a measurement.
{"formula": "La3Rh4Ge4", "space_group": "Immm", "property": "electron–phonon coupling and superconductivity", "method": {"name": "An attempt at harmonic phonons and their coupling to the electrons by linear response in r²SCAN, without spin–orbit coupling, and then at the isotropic Eliashberg equations, with an assumed μ* of 0.13, the conventional value (arXiv:cond-mat/9604124), which we take at the phonons' root mean square energy", "program": "dft", "known_error": "In our tests, several metals that have been made had an imaginary phonon in PBEsol, and of the 48 that didn't, three had one in r²SCAN."}, "notes": ["The DFT code relaxed the crystal again in r²SCAN, where its volume is the same. Linear response gave its harmonic phonons and their coupling to the electrons, on a mesh that stands for a supercell 20 Å wide. The electrons' smearing of 0.4 eV, with which the phonons were calculated, can hide a weak charge-density wave. For the sums over the Fermi surface, the phonons and their coupling were interpolated onto a much denser mesh."], "caution": "Some of these results are doubtful; see the notes after them.", "values": {"electron_phonon_coupling_lambda": null, "superconducting_temperature_K": null}, "structure": {"cell": {"a": 4.19, "b": 4.246, "c": 25.354}, "sites": [["La", "2a", 0, 0, 0], ["La", "4j", 0.5, 0, 0.3556], ["Rh", "4i", 0, 0, 0.2498], ["Rh", "4j", 0.5, 0, 0.1006], ["Ge", "4i", 0, 0, 0.4506], ["Ge", "4j", 0.5, 0, 0.1989]], "relaxed_in": "r²SCAN", "starting_structure": "a calculated one from the Materials Project"}, "ground_state": {"method": "r²SCAN", "program": "dft", "energy_above_hull_meV_per_atom": 0, "magnetic_order": "none"}, "notes_on_the_results": {"notes": ["No value is given. Its phonons are real at the calculated wavevectors but come out imaginary between them, as they do in a crystal that is nearly unstable, or on a mesh that is too coarse. There were 2 runs, in which the phonons' mesh, the k-points and the Fermi surface's mesh stood for supercells of the following widths. At 13, 38 and 101 Å, some phonons came out imaginary between the calculated wavevectors, and λ was 0.64. At 20, 39 and 117 Å, some phonons came out imaginary between the calculated wavevectors, and λ was 0.79. No larger mesh was tried, by our limits on a calculation's memory and time.", "The run's numbers follow all the same. They may be far off.", "Coupling: λ = 0.79, with 0.52 states per eV per atom at r²SCAN's Fermi level. The density of states is averaged over much less than 0.1 eV, and a mean over that range differs from it. The phonons that couple have a logarithmic mean of 7.2 meV and a root mean square of 11.9 meV, so λ⟨ω²⟩ = 113 meV². That product goes inversely as the mass of the atoms that move, so it weighs light atoms most, and compares the strength of scattering only between crystals of like masses. The highest phonon is 31.0 meV.", "Phonons under 8.6 meV give half of λ. By wavevector, the 25% of the zone that couples most strongly gives half. The three lowest of the 33 branches give 46%. By the atoms that move, La gives 0.23, Rh gives 0.39 and Ge gives 0.17.", "Transition: the isotropic Eliashberg equations give 2.7 K with an assumed repulsion of μ* = 0.13 at the phonons' root mean square energy, 3.6 K with 0.10 and 2.0 K with 0.16. McMillan's formula gives 3.1 K, and Allen and Dynes's 3.2 K.", "The anisotropic equations, which let the gap vary over the Fermi surface as it can in a clean crystal, and follow the density of states away from the Fermi level, give 3.3 K. At a quarter of that temperature, the middle 90% of the states at the Fermi level have gaps of 0.21 to 0.73 meV, a spread of 120% of their mean.", "The coupling makes the electrons 1 + λ = 1.79 times as heavy, and with that their heat capacity over the temperature is γ = 24.20 mJ/(mol K²) per formula unit. The bands alone give a plasma energy of E = 2.8 eV and a Fermi speed of v = 0.35 × 10⁶ m/s, in the mean over directions. Without defects, the London penetration depth is then ħc√(1 + λ)/E = 93 nm. Mitrović's fit gives a superconducting gap of Δ = 0.43 meV for the isotropic transition, and so a coherence length of ħv/(πΔ(1 + λ)) = 94.8 nm.", "With an eighth of the points on the mesh for the Fermi surface, λ comes out 3% lower, and the transition within 0.1 K. The density of states on the mesh for the Fermi surface is 4% above the converged one, so λ is probably about as much too high. The figure that is given for the states at the Fermi level is the converged one, and not the mesh's. These numbers are from the run at 20, 39 and 117 Å. The phonons were calculated directly at none of the wavevectors that would double the primitive cell, so an instability there could be missed. The usual correction of the interpolated phonons, from a finer mesh of k-points, couldn't be had, so they are interpolated plainly, which can put λ a fifth or more off."]}, "run_times": {"this_property": ["r²SCAN single point, 2 runs (11 atoms): 16 s (49 k-points) and 17 s (400 k-points) on 4 vCPUs.", "r²SCAN relaxation (11 atoms, 200 k-points, 3 steps): 7 s on 16 vCPUs (AMD EPYC).", "r²SCAN DFPT electron–phonon coupling with its ground state, Boltzmann resistivity and Eliashberg equations, 2 runs (11 atoms): 56 min (200 k-points, 25-point q-mesh, 5,400-point fine k- and q-mesh) and 81 min (243 k-points, 9-point q-mesh, 4,608-point fine k- and q-mesh) on 60 vCPUs.", "Together these used 137 vCPU-hours."]}}